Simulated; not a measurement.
{"title": "BCl₃(g) → BCl₂* + Cl*, at two top atoms that face each other across a trough (bare Si and bare Si) on otherwise H-covered Si(110)", "sort": "dissociative adsorption", "process": "epitaxy on Si from the vapour, or its doping, pretreatment or contamination", "equation": "BCl₃(g) → BCl₂* + Cl*", "surface": "H-covered Si(110): unreconstructed. Each dangling bond bears H, except at the reacting site. The site is two top atoms that face each other across a trough (Si and Si), which are bare. What it costs to uncover a site isn't counted. In the equation, * marks a group on the surface.", "molecules": ["boron trichloride"], "series": [{"series": "dissociative adsorption, as the site changes (reaction: BCl₃(g) → BCl₂* + Cl*; crystal: Si; face: (110); cover of the other sites: H)", "what_changes": "the site", "here": "at two top atoms that face each other across a trough (bare Si and bare Si)"}, {"series": "dissociative adsorption, as the reaction changes (crystal: Si; face: (110); cover of the other sites: H; at two top atoms that face each other across a trough (bare Si and bare Si))", "what_changes": "the reaction", "here": "BCl₃(g) → BCl₂* + Cl*"}], "method": {"slab": "The slab has 5 atomic layers, and was built at the bulk's r²SCAN+rVV10 lattice constants. Its lowest layer is held, as is the underside's ending of H. The top's reconstruction and cover were chosen, and weren't tested against others. For this record DFT relaxed all but the 24 held atoms of the slab's 82 (Si₆₀H₂₂), in a periodic cell of 11.53 by 10.87 Å at 90° (1.25 nm²) that is 25 Å high.", "dft": "Plane-wave PAW DFT in our DFT code, with a cutoff of 510 eV (around which the plane waves fade out), a 2×2 mesh of k-points shifted from Γ by 0.5 and 0.5 of a step, Gaussian smearing of 0.02 eV and a dipole correction. Each gas is one molecule in a box, at the same cutoff. Structures were converged on r²SCAN+rVV10's own forces, to 0.03 eV/Å unless a doubt says otherwise, by our optimiser, in which a learned potential only chooses the next point. Each energy is then a single point with a search for lower electronic states, magnetic ones included. The values in HSE06-D3(BJ), rev-vdW-DF2, RPBE and ωB97M-V are such single points on r²SCAN+rVV10's structures, and not those methods' own minima or saddles. RPBE has no dispersion term, so can put a state that dispersion binds, as it does a large adsorbed molecule, far too high.", "search": "Paths were searched with the potential PET-MAD (PET-MAD-S 1.6, learned from r²SCAN without spin), with D3(BJ) added. From 2 choices of reacting atoms it relaxed 240 poses with the bonds half made, tried to climb from 2 of them to saddles, and drove the bonds from 30 other starts, and found 30 paths, repeats included. One of the lowest paths was then tried in DFT. A path, or another reaction altogether, may exist.", "zero_point_terms": "They are harmonic, from the vibrations of 16 atoms at and around the reacting bonds, with all the others held. Each is for r²SCAN+rVV10's own states, and needn't suit a method whose value is between others."}, "known_errors": ["This sort of step missed our check against measurements. Against 3 measured activation energies of hydrides' and HCl's sticking on Si(001) and Ge(001), with zero-point terms added and the lowest of our mechanisms for each, r²SCAN+rVV10 was off by 0.33 eV on average (98% of their mean size), and too low in each. On the same structures the error was 0.26 eV (77%) in HSE06-D3(BJ), 0.21 eV (62%) in rev-vdW-DF2, 0.19 eV (57%) in RPBE. An apparent activation energy of sticking is only a rough measure of the saddle's energy from the gas.", "In 94 random steps of this kind, a second search with two to four times the tries found a path more than 0.1 eV lower, or one with no barrier, in 6, where barriers averaged 1.0 eV. Six slower ones hadn't ended, and neither search can find a mechanism that wasn't among its routes.", "On our structures, mostly of non-metals, VASP's single points repeated 133 of r²SCAN+rVV10's barriers to 0.008 eV on average (1% of their mean size), and 159 reaction energies to 0.012 eV (1%). A finer k-mesh moved such values by under 0.01 eV on average (under 1%), and by 0.17 eV at most.", "Energies are electronic ones, extrapolated to no smearing, with no zero-point, thermal or entropy terms and no spin–orbit coupling. They hold for this slab and coverage, and the slab's size wasn't varied for this case."], "reacting_bonds": {"where_the_product's_search_began": "BCl₂ goes to a surface Si atom and Cl to the other", "bonds_to_form": ["B83–Si8", "Cl84–Si5"], "bonds_to_break": ["B83–Cl84"]}, "outcome": "No path for this step was found, so the barrier is unknown. One search ended thus: “The path has a hump, at which no saddle was found.” The product is the lowest that a separate search with the potential found, relaxed by DFT.", "values": [{"quantity": "barrier", "definition": "No path was found.", "eV": null}, {"quantity": "reaction energy", "definition": "The energy of the surface after the step less that of the reactants apart. It's negative where the step releases energy.", "eV": {"r²SCAN+rVV10": -2.32, "HSE06-D3(BJ)": -2.46, "rev-vdW-DF2": -2.31, "RPBE": -1.43, "ωB97M-V": -2.75}, "agreement": "The slab's 4 methods with dispersion agree on the sign, and span 0.44 eV, or 19% of r²SCAN+rVV10's value. RPBE, without dispersion, has the same sign as r²SCAN+rVV10.", "zero_point_term_to_add_eV": {"r²SCAN+rVV10": 0.04}}], "states": {"about": "All of these are r²SCAN+rVV10's, unless a key names another method. An atom's number is its place in the cell, and a bonded neighbour is any atom within about 1.3 times the sum of the covalent radii, which at a saddle can be a mere contact. Energies count from the surface before the step, with any arriving gas far away. Stiff vibrations are the harmonic ones above 1300 cm⁻¹, of the atoms around the reacting bonds alone. Bader's charges are left out where their basins were doubtful, and on a slab with covalent bonds between like atoms, where their signs can mislead. Löwdin's are on another scale, and are too positive by the electrons that their orbitals miss, as their mean shows. Atoms' moments are Hirshfeld's. A slab's gap and edges are those of the whole thin slab at its k-points, surface states and underside included, so they aren't the material's own. Those points omit Γ, so they can overstate even the slab's gap, and serve only to compare states. Where a molecule has no bound empty level, its LUMO is a state of its box. The dipole is the whole cell's, and is positive where its positive end is on top.", "in_order": [{"state": "the surface before the step", "is": "a minimum", "stiff_vibrations_per_cm": [2148, 2149, 2152, 2157], "bonded_neighbours_Å": {"Si5": "Si2 2.33, Si17 2.33, Si3 2.33", "Si8": "Si11 2.33, Si20 2.33, Si10 2.33"}, "loewdin_charges_e": {"Si5": 0.02, "Si8": 0.02, "mean of all atoms": 0.04}, "moments_muB": {"cell": 0.0, "Si8": 0.57, "Si5": -0.57}, "gap_eV": {"r²SCAN+rVV10": 1.21, "HSE06-D3(BJ)": 1.55}, "band_edges_from_the_vacuum_eV": {"r²SCAN+rVV10": {"highest_filled": -5.09, "lowest_empty": -3.88}, "HSE06-D3(BJ)": {"highest_filled": -5.27, "lowest_empty": -3.73}}, "dipole_e_Å": -0.02}, {"state": "the arriving gas", "is": "a molecule of BCl₃", "lengths_Å": {"B83–Cl84": 1.74}, "bonded_neighbours_Å": {"B83": "Cl84 1.74, Cl85 1.74, Cl86 1.74", "Cl84": "B83 1.74"}, "loewdin_charges_e": {"B83": 0.2, "Cl84": 0.01, "mean of all atoms": 0.06}, "homo_lumo_gap_eV": {"r²SCAN+rVV10": 5.6, "HSE06-D3(BJ)": 6.52}}, {"state": "the surface after the step", "is": "a minimum", "energy_eV": -2.32, "lengths_Å": {"B83–Si8": 2.03, "Cl84–Si5": 2.1, "B83–Cl84": 3.16}, "stiff_vibrations_per_cm": [2146, 2155, 2156, 2168], "bonded_neighbours_Å": {"Si5": "Cl84 2.10, Si2 2.34, Si3 2.34, Si17 2.35", "Si8": "B83 2.03, Si11 2.34, Si10 2.36, Si20 2.39", "B83": "Cl85 1.75, Cl86 1.76, Si8 2.03", "Cl84": "Si5 2.10"}, "loewdin_charges_e": {"Si5": 0.36, "Si8": 0.12, "B83": 0.0, "Cl84": -0.23, "mean of all atoms": 0.04}, "gap_eV": {"r²SCAN+rVV10": 2.03, "HSE06-D3(BJ)": 2.47}, "band_edges_from_the_vacuum_eV": {"r²SCAN+rVV10": {"highest_filled": -5.57, "lowest_empty": -3.54}, "HSE06-D3(BJ)": {"highest_filled": -5.82, "lowest_empty": -3.35}}, "dipole_e_Å": -0.2}]}, "structures": {"about": "Positions in Å of the reacting groups and the atoms that hold them, with the vacuum along +z. The slab is periodic in its plane, so two bonded atoms may be printed a cell apart. The minima and saddles are r²SCAN+rVV10's.", "the surface before the step": "Si2 3.84 1.38 14.89; Si3 7.69 1.38 14.89; Si5 5.76 2.69 14.83; Si8 3.85 6.82 14.82; Si10 1.92 8.13 14.89; Si11 5.77 8.14 14.89; Si17 5.77 4.09 12.96; Si20 3.84 5.43 12.96", "the surface after the step": "Si2 3.83 1.31 14.85; Si3 7.70 1.34 14.87; Si5 5.76 2.63 14.83; Si8 3.87 6.86 14.98; Si10 1.92 8.17 14.88; Si11 5.79 8.21 14.85; Si17 5.76 4.09 12.99; Si20 3.84 5.44 13.07; B83 3.84 6.29 16.93; Cl84 5.72 3.77 16.60; Cl85 2.48 5.52 17.70; Cl86 5.11 6.88 17.99"}, "run_times": ["relaxations with the learned potential PET-MAD and D3(BJ) (82 atoms): 25 s on 8 vCPUs (AMD EPYC).", "r²SCAN+rVV10 relaxation in our DFT code, with the learned potential PET-MAD choosing the steps, 6 runs (82 to 86 atoms): 34 to 126 s each on 16 vCPUs (AMD EPYC, Intel Xeon).", "r²SCAN+rVV10 single point in our DFT code, with a search for lower electronic states, 6 runs (82 to 86 atoms): 125 to 260 s each on 16 vCPUs (AMD EPYC, Intel Xeon).", "search for the step's paths with the learned potential PET-MAD and D3(BJ), 2 runs (86 atoms): 245 to 766 s each on 16 vCPUs (AMD EPYC).", "r²SCAN+rVV10 relaxation of a molecule in our DFT code, with the learned potential PET-MAD choosing the steps (4 atoms): 14 s on 8 vCPUs (AMD EPYC).", "r²SCAN+rVV10 single point of a molecule in our DFT code, with a search for lower electronic states (4 atoms): 15 s on 8 vCPUs (AMD EPYC).", "r²SCAN+rVV10 search for saddles and their ends in our DFT code, with the learned potential PET-MAD choosing the steps, 2 runs (86 atoms): 2,692 to 2,887 s each on 16 vCPUs (AMD EPYC, Intel Xeon).", "search for the lowest product with the learned potential PET-MAD and D3(BJ) (86 atoms): 134 s on 16 vCPUs (Intel Xeon).", "rev-vdW-DF2 single point of a molecule in our DFT code, with a search for lower electronic states (4 atoms): 17 s on 8 vCPUs (AMD EPYC).", "RPBE single point of a molecule in our DFT code, with a search for lower electronic states (4 atoms): 9 s on 8 vCPUs (AMD EPYC).", "HSE06-D3(BJ) single point of a molecule in our DFT code, with a search for lower electronic states (4 atoms): 21 s on 8 vCPUs (AMD EPYC).", "ωB97M-V single point of a molecule in our DFT code, with a search for lower electronic states (4 atoms): 33 s on 8 vCPUs (AMD EPYC).", "rev-vdW-DF2 single point in our DFT code, with a search for lower electronic states, 2 runs (82 to 86 atoms): 63 to 86 s each on 16 vCPUs (AMD EPYC).", "RPBE single point in our DFT code, with a search for lower electronic states, 2 runs (82 to 86 atoms): 48 to 83 s each on 16 vCPUs (AMD EPYC, Intel Xeon).", "HSE06-D3(BJ) single point in our DFT code, with a search for lower electronic states, 2 runs (82 to 86 atoms): 18 to 20 s each on one H200.", "ωB97M-V single point in our DFT code, with a search for lower electronic states, 2 runs (82 to 86 atoms): 38 to 43 s each on one H200.", "r²SCAN+rVV10 force constants by finite differences in our DFT code, 2 runs (82 to 86 atoms): 977 to 2,991 s each on 16 vCPUs (AMD EPYC, Intel Xeon).", "r²SCAN+rVV10 force constants by finite differences in our DFT code (4 atoms): 60 s on 8 vCPUs (AMD EPYC)."]}